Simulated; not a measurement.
{"formula": "Fr2AuBr7", "space_group": "I4/mmm", "property": "electric field gradients and quadrupole couplings", "method": {"name": "r²SCAN+rVV10", "program": "dft", "known_error": "These runs use's own PAW data, which differ from the ground state's."}, "notes": ["The gradients are for atoms at rest. Vzz is the tensor's principal value of largest size. A coupling is the size of eQVzz/h, for the isotope's tabulated quadrupole moment Q (Stone, IAEA, INDC(NDS)-0833, 2021). A site's number counts its element's sites in the structure's order.", "Spin–orbit coupling is left out, which can move the gradients at and beside Au. In our tests it moved some heavy elements' by next to nothing, and Bi's in Bi₂Se₃ by over half.", "We haven't compared a gradient at Fr with measurement, so the known error doesn't cover it.", "The remaining notes are on the crystal's structure and ground state.", "Nearly all the compounds of Fr from which the hull is built are copies of like elements' compounds, so a missing competing phase is likelier than usual.", "In our tests on compounds of Rh, Ir, Pd, Pt or Au with oxygen or a halogen, the gap in r²SCAN+rVV10 was typically 30 to 50% narrower than HSE06's, which may itself be too wide.", "With spin–orbit coupling a gap in r²SCAN+rVV10 is usually too narrow, so it needn't be nearer the real one than the gap without."], "structure": {"cell": {"a": 8.018, "c": 11.298}, "sites": [["Fr", "4d", 0, 0.5, 0.25], ["Au", "2a", 0, 0, 0], ["Br", "2b", 0, 0, 0.5], ["Br", "4e", 0, 0, 0.2738], ["Br", "8h", 0.2172, 0.2172, 0]], "relaxed_in": "r²SCAN+rVV10", "starting_structure": "a guess, made by putting other elements into another crystal's structure, with its cell estimated from like compounds, by learned potentials and a fit to DFT's volumes"}, "values": {"sites": {"Fr": {"Vzz_1e21_V_per_m2": 0.3, "asymmetry": 0.0}, "Au": {"Vzz_1e21_V_per_m2": 4.87, "asymmetry": 0.0, "Vzz_axis": "along c", "isotope": "197Au", "quadrupole_coupling_size_MHz": 64.4, "highest_NQR_line_MHz": 32.2}, "Br1": {"Vzz_1e21_V_per_m2": 95.5, "asymmetry": 0.0, "isotope": "79Br", "quadrupole_coupling_size_MHz": 713, "highest_NQR_line_MHz": 356}, "Br2": {"Vzz_1e21_V_per_m2": 53.5, "asymmetry": 0.0, "isotope": "79Br", "quadrupole_coupling_size_MHz": 399, "highest_NQR_line_MHz": 200}, "Br3": {"Vzz_1e21_V_per_m2": 55.5, "asymmetry": 0.09, "isotope": "79Br", "quadrupole_coupling_size_MHz": 414, "highest_NQR_line_MHz": 207}}}, "ground_state": {"method": "r²SCAN+rVV10", "program": "dft", "energy_above_hull_meV_per_atom": 0, "magnetic_order": "none"}, "notes_on_the_results": {"notes": ["By Löwdin's projections in the DFT code, Au's d orbitals hold 9.37 electrons, and dxy + dx²−y² − (dxz + dyz)/2 − dz² is −0.43, with z along the axis of Vzz. These counts move charge from anions to cations, so they compare only between sites with like neighbours, and to about 0.03 electron. A positive imbalance makes Vzz more positive, but uneven p orbitals, which aren't counted, often outweigh it.", "The gradient at Au is less sure than the known error says. Those of linear gold(I) were 11 to 38% too small, and those of square-planar gold(III) up to 1.9 mm/s off, most of all where the measured one is near zero."]}, "run_times": {"this_property": ["r²SCAN+rVV10 single point with electric field gradients (10 atoms, 5×5×5 k-mesh): 17 s on 4 vCPUs (Intel Xeon).", "r²SCAN+rVV10 single point (10 atoms, 5×5×5 k-mesh): 34 s on 4 vCPUs (Intel Xeon).", "Together these used 3.4 vCPU-minutes."]}}